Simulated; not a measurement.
{"formula": "Li2NiZrO4", "space_group": "I-4m2", "property": "Bader charges", "method": {"name": "r²SCAN+U (U = 2.4 eV on Ni), with Bader's analysis of the density", "program": "our DFT code", "known_error": "In our tests on over 100 crystals, our DFT code's and VASP's mean charges of an element differed by 0.01 e in the median, and by about 0.3 e at most, in perchlorates, where our DFT code's match a calculation with all the electrons."}, "notes": ["A Bader charge is not an oxidation state: in a salt it's usually smaller, and in an alloy it also counts how the atoms share the space.", "Our own script averages the atoms' charges, and gives any maximum of the density on a bond between two like atoms of a non-metal or metalloid to those atoms.", "The remaining notes are on the crystal's structure and ground state.", "In our tests on oxides of divalent Mn or Ni, the gap in r²SCAN with a U was mostly too narrow, by up to 1.8 eV.", "r²SCAN+U can choose the wrong magnetic order, or give one to a crystal that really has none."], "structure": {"cell": {"a": 4.221, "c": 8.638}, "sites": [["Li", "2a", 0, 0, 0], ["Li", "2c", 0, 0.5, 0.25], ["Ni", "2b", 0, 0, 0.5], ["Zr", "2d", 0, 0.5, 0.75], ["O", "4e", 0, 0, 0.2567], ["O", "4f", 0, 0.5, 0.5098]], "relaxed_in": "r²SCAN+U (U = 2.4 eV on Ni)", "starting_structure": "a calculated one from the Alexandria database"}, "values": {"mean_charges_e": {"Li": 0.9, "Ni": 1.26, "Zr": 2.63, "O": -1.42}, "mean_basin_volumes_Å3": {"Li": 2.9, "Ni": 8.8, "Zr": 9.7, "O": 13.1}}, "ground_state": {"method": "r²SCAN+U", "program": "our DFT code", "energy_above_hull_meV_per_atom": 16, "magnetic_order": "antiferromagnetic"}, "run_times": {"this_property": ["Our DFT code, r²SCAN+U single point with Bader charges (16 atoms, 7×7×7 k-mesh, spin-polarised): 14 s on 16 vCPUs (AMD EPYC)."]}}